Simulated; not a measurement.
{"formula": "ZnSnP2", "space_group": "I-42d", "property": "core-level shift in X-ray photoemission", "of": {"line": "Sn 3d", "reference": "white tin, in space group 141"}, "method": {"name": "r²SCAN without spin–orbit coupling, with a core electron taken out of one atom in a supercell of 64 atoms, and the valence electrons relaxed (ΔSCF). Our own script subtracts the reference crystal's result", "program": "VASP 6.6.1, with our DFT code and pydefect 0.10.1 for a charged supercell's images", "known_error": "In our tests on 31 lines of mostly covalent crystals with a gap and no oxygen or halogen, it missed the measured shifts by 0.3 eV on average, usually too high, and by about 0.9 in diamond, AlN and ZnS, while in ionic oxides most shifts were about 1 eV too high."}, "notes": ["The hole leaves the supercell charged. The screening part includes a correction of +0.17 eV for its periodic images, with the electrons' permittivity of 10.5 to 10.6 that our DFT code gives in r²SCAN.", "Counted from the valence band's top, as the known error's measurements of such crystals are too, a shift tells as much of that top as of the atom's charge. Counted from the Fermi level, as most spectra are, the line would lie higher by up to that top's real distance from the conduction band. The top is r²SCAN's, whose error differs between kinds of state, so a small shift between two crystals with unlike tops may be the functional's.", "A positive shift is a higher binding energy than the reference's. The initial-state part is from the level's depth in the ground state, and the screening part is positive where the hole is screened less well than in the reference. Satellites, vibrations and surfaces are left out.", "The level's depth is from the crystal's own cell, and the screening part from two runs of the supercell with the same settings, with the hole and without. There the hole's atom is a species of its own, and the others may have softer PAW files.", "The reference was calculated at its measured structure.", "The remaining notes are on the crystal's structure and ground state.", "The gap in r²SCAN is typically 20 to 30% too narrow, by our tests."], "values": {"binding_energy_from_the_valence_band_top_eV": 485.58, "binding_energy_shift_eV": 0.68, "initial_state_part_eV": 0.01, "screening_part_eV": 0.67, "counted_from": "the valence band's top", "reference_counted_from": "the Fermi level"}, "structure": {"cell": {"a": 5.65, "c": 11.325}, "sites": [["Zn", "4a", 0, 0, 0], ["Sn", "4b", 0, 0, 0.5], ["P", "8d", 0.2283, 0.25, 0.125]], "relaxed_in": "r²SCAN", "starting_structure": "a calculated one from the Materials Project"}, "ground_state": {"method": "r²SCAN", "program": "our DFT code", "energy_above_hull_meV_per_atom": 0, "magnetic_order": "none"}, "run_times": {"this_property": ["Our DFT code, r²SCAN DFPT permittivity and Born charges with their ground state (8 atoms, 5×5×5 k-mesh, 8×8×8 k-mesh for the density and further k-points of its own for the field's response): 22 s on 16 vCPUs (AMD EPYC).", "pydefect, image-charge correction: 2 s on 4 vCPUs (AMD EPYC).", "Its runs, timed or not, include those on its reference."]}}